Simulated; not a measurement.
{"formula": "ZnIn2Te4", "space_group": "P-42m", "property": "refractive index and optical absorption", "method": {"name": "r²SCAN+rVV10 by independent particles, moved to HSE06's gap, without excitons, local fields, phonons or spin–orbit coupling", "program": "dft", "known_error": "In our tests on 54 crystals with direct gaps over 1.2 eV, it missed the refractive index measured below the gap by 3% on average, while Abbe numbers were about a quarter too high, and absorption near the edge was often only half the measured."}, "notes": ["If p, d or f levels of Te form a band edge, spin–orbit coupling mixes them, which can shrink the spread between polarisations.", "The onsets share the error of HSE06's gap. In our tests on 150 semiconductors to which it gave 1 to 4 eV, HSE06 missed the measured gap by 0.3 eV on average, and was up to about 1 eV too narrow in ionic ones.", "The remaining notes are on the crystal's structure and ground state.", "Without spin–orbit coupling, a narrow gap in r²SCAN+rVV10 of a compound of Sb, Te, Hg or Tl can be too wide as well as too narrow.", "With spin–orbit coupling a gap in r²SCAN+rVV10 is usually too narrow, so it needn't be nearer the real one than the gap without."], "caution": "Some of these results are doubtful; see the notes after them.", "values": {"refractive_index_at_long_wavelengths": 2.94, "electronic_permittivity": 8.64, "refractive_index_at_589_nm": 3.46, "refractive_index_at_589_nm_by_polarisation": {"across c": 3.39, "along c": 3.58}, "birefringence_at_long_wavelengths": 0.064, "birefringence_at_589_nm": 0.196, "abbe_number": null, "onset_of_direct_absorption_at_1_per_μm_eV": 1.59, "onset_above_band_gap_eV": 0.07, "onset_of_direct_absorption_at_10_per_μm_eV": 2.45, "direct_absorption_at_589_nm_per_μm": 5.3, "efficiency_of_an_ideal_solar_cell_0.5_μm_thick_by_direct_absorption_percent": 28.5}, "structure": {"cell": {"a": 6.19, "c": 6.115}, "sites": [["Zn", "1a", 0, 0, 0], ["In", "2f", 0.5, 0, 0.5], ["Te", "4n", 0.2647, 0.2647, 0.2139]], "relaxed_in": "r²SCAN+rVV10", "starting_structure": "a calculated one from the Alexandria database"}, "ground_state": {"method": "r²SCAN+rVV10", "program": "dft", "energy_above_hull_meV_per_atom": 0, "magnetic_order": "none"}, "notes_on_the_results": {"notes": ["Every transition is moved up by 0.35 eV, which makes the least direct gap 1.53 eV, as in HSE06. That is also its band gap.", "The transition across r²SCAN+rVV10's least direct gap, at Γ, is allowed: its Kane energy 2|p|²/m is 2.49 eV, as a mean over polarisations (3.7 across c and 0.00 along c). Several states lie at each end, and the Kane energy is summed over those at one end.", "Some polarisation reaches 1 per μm at 1.56 eV, and at 1.80 eV all of them do, a spread of 0.24 eV. By axis, it is first reached at 1.56 eV across c and 1.80 eV along c.", "Up to 9 eV, the mean ε₂, smoothed by 0.1 eV, has a peak of 12 at 5.0 eV.", "Light of 589 nm lies above the direct gap, so the index there is the real part of a complex one, which we haven't tested and which can change fast with the wavelength. The mean index rises by 0.3396 from 656 to 486 nm, for an Abbe number of 7.2, which doesn't count, since the crystal absorbs at or near those wavelengths.", "Sunlight (AM1.5G) offers 28.1 mA/cm² above the band gap of 1.53 eV, of which a film 500 nm thick on a mirror, with no reflection at its front, absorbs 25.3. With only the radiative loss of a perfect absorber with that gap, a film's efficiency would be 28.5%.", "Spin–orbit coupling, which is left out, narrows the least direct gap by 0.31 eV, and may move the onsets by as much. The absorption at 589 nm could then be much stronger. A solar cell's efficiency could be far from this one."]}, "run_times": {"this_property": ["HSE06 single point with band energies (7 atoms, 54 k-points, bands at 1 k-point): 12 s on 16 vCPUs (AMD EPYC).", "r²SCAN+rVV10 single point with independent-particle optics (7 atoms, 5×5×5 k-mesh, 92 bands, k·p interpolation between the k-points): 47 s on 4 vCPUs (AMD EPYC).", "r²SCAN+rVV10 single point with independent-particle optics (7 atoms, 5×5×5 k-mesh, 1 k-point for the optics, 13 empty bands): 24 s on 4 vCPUs (AMD EPYC).", "Together these used 7.9 vCPU-minutes."]}}